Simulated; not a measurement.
{"formula": "PrCr2B6", "space_group": "Immm", "property": "vacancy", "of": {"defect": "Cr vacancy", "charge": 0}, "method": {"name": "r²SCAN supercell, relaxed in a fixed cell", "program": "our DFT code", "known_error": "In 25 pure metals the vacancy's energy was 0.3 eV from the measured one on average and up to 1.1 eV off; no alloy or metallic compound was checked, and of magnetic compounds only two oxides, whose O vacancies were 0.3 and 0.9 eV too high."}, "notes": ["It is in an antiferromagnetic supercell of 90 atoms that repeats every 9.5 Å.", "The 4f electrons of Pr are held in the core, so their moments are left out, and their number can't change beside a vacancy.", "In the compound the chemical potential of Cr is at most its element's, and wherever it is lower, the vacancy costs less by as much.", "The remaining notes are on the crystal's structure and ground state.", "Pr is calculated as trivalent, with its 4f electrons held in the core, so their moment and levels are left out. Its PAW file is pslibrary's, regenerated with an added f projector that was set by agreement with VASP.", "r²SCAN puts the magnetic metals Cr, Fe and Co too low in energy beside many of their compounds, so one that has been made can seem unstable, most of all where that element is among its competing phases.", "r²SCAN can give a metal moments that are too large, or that the real one lacks, and can choose the wrong order."], "values": {"formation_energy_with_its_atom_put_in_its_element_eV": 2.73, "the_same_with_no_atom_moved_eV": 2.88, "element_as": "antiferromagnetic bcc Cr (space group Im-3m)", "change_of_net_moment_without_4f_moments_muB": 1.4}, "structure": {"cell": {"a": 3.126, "b": 6.643, "c": 8.335}, "sites": [["Pr", "2a", 0, 0, 0], ["Cr", "4j", 0.5, 0, 0.3453], ["B", "4h", 0, 0.1374, 0.5], ["B", "8l", 0, 0.2337, 0.3022]], "relaxed_in": "r²SCAN", "starting_structure": "a calculated one from the Materials Project"}, "ground_state": {"method": "r²SCAN", "program": "our DFT code", "energy_above_hull_meV_per_atom": 27, "magnetic_order_without_4f_moments": "antiferromagnetic"}, "notes_on_the_results": {"notes": ["Relaxing moves the nearest atoms: 10 B by 0.02 Å inwards on average; 1 Cr by 0.02 Å inwards.", "A learned potential (PET-OMat) gave DFT its first guess, and found no other low minimum by pushing the atoms around this vacancy."]}, "run_times": {"this_property": ["The learned potential PET-OMat, relaxations of a supercell with a vacancy (89 atoms, 1 defect position): 35 s on 16 vCPUs (AMD EPYC).", "Our DFT code, r²SCAN relaxation in a fixed cell, 2 runs (3×3×3 k-mesh, spin-polarised, 4 steps): 2.1 min (89 atoms) and 2.6 min (90 atoms) on 16 vCPUs.", "Our DFT code, r²SCAN single point, 3 runs (spin-polarised): from 16 s (18 atoms, 135 k-points) to 2.0 min (89 atoms, 3×3×3 k-mesh) on 16 vCPUs (AMD EPYC), summing to 3.9 min.", "Our DFT code, r²SCAN single point (89 atoms, 180 k-points, spin-polarised): 7.6 min on 32 vCPUs (AMD EPYC).", "Together these used 6.5 vCPU-hours.", "Its runs, timed or not, include those on the perfect crystal, but not any shared ones behind its element's energy."]}}